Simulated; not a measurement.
{"formula": "CaPd2F6", "space_group": "C2/c", "property": "effective masses", "method": {"name": "r²SCAN without spin–orbit coupling or phonons, as the bare bands' conductivity masses, averaged over each edge's carriers at 300 K", "program": "The DFT code and BoltzTraP2 26.3.1"}, "notes": ["A carrier's mass is the harmonic mean over directions.", "The distance to the next band is the least at one k-point, among the states within 0.1 eV of the edge.", "Values are capped at 50 mₑ. A heavier mass is only rough, and the interpolation's noise can make it far too light.", "Coordinates of k are in the reciprocal axes of the conventional cell."], "caution": "Some of these results are doubtful; see the notes after them.", "values": {"electron_mass_mₑ": 3.8, "electron_masses_by_direction_mₑ": {"normal to the ab plane": 1.8, "along a": 7.1, "along b": 12}, "electron_density_of_states_mass_mₑ": 5.7, "effective_density_of_conduction_states_at_300_K_per_cm3": 3.4e+20, "conduction_bottom_at": "Γ", "distance_to_the_next_conduction_band_eV": 0.03, "hole_mass_mₑ": 2.4, "hole_masses_by_direction_mₑ": {"along b": 1.1, "along c": 2.9, "normal to the bc plane": "over 50"}, "hole_density_of_states_mass_mₑ": 5.2, "effective_density_of_valence_states_at_300_K_per_cm3": 2.9e+20, "valence_top_at": "zone-boundary point k = (1, 0, 0)", "distance_to_the_next_valence_band_eV": 0.26}, "structure": {"cell": {"a": 12.084, "b": 6.606, "c": 6.889, "beta": 94.35}, "sites": [["Ca", "4e", 0, 0.159, 0.25], ["Pd", "8f", 0.2434, 0.4974, 0.4795], ["F", "8f", 0.0919, 0.4044, 0.4127], ["F", "8f", 0.097, 0.0721, 0.967], ["F", "8f", 0.2476, 0.3513, 0.7327]], "relaxed_in": "r²SCAN", "starting_structure": "a calculated one from the Alexandria database"}, "ground_state": {"method": "r²SCAN", "program": "dft", "energy_above_hull_meV_per_atom": 107, "magnetic_order": "none"}, "notes_on_the_results": {"notes": ["The valence band comes within 0.02 eV of its top at Γ too.", "Holes, whose edge lies at the zone-boundary point k = (1, 0, 0): 1.11 mₑ along b, 2.94 along c and 680 normal to the bc plane, with a harmonic mean of 2.42. Their band comes within 0.02 eV of that edge at Γ, where the gap counts as direct. Their density-of-states mass, with all bands and valleys, is 5.17 mₑ. At the edge's own wavevector, the next band lies 0.35 eV lower. Among the states within 0.1 eV of the edge, that vertical distance falls to about 0.26 eV.", "The gap of these bands, 1.00 eV, is well under HSE06's with spin–orbit coupling, 2.70, so their edges may be other states than the real ones, or have other shapes.", "The remaining notes are on the crystal's structure and ground state.", "In our tests on compounds of Rh, Ir, Pd, Pt or Au with oxygen or a halogen, so narrow a gap in r²SCAN was typically 45 to 65% narrower than HSE06's, which may itself be too wide."], "on_the_method": {"known_error": "We have no test on bands as narrow as its electrons', whose masses depend strongly on the functional, and whose real carriers often hop as small polarons."}}, "run_times": {"this_property": ["r²SCAN single point with band energies, 5 runs (18 atoms, 90 k-points): from 14 s (bands at 58 k-points) to 34 s (bands at 292 k-points) on 16 vCPUs (AMD EPYC), summing to 2.1 min.", "BoltzTraP2, band interpolation and Boltzmann transport (18 atoms, 5 bands, 567 irreducible k-points): 7 s on 4 vCPUs (AMD EPYC).", "Together these used 34 vCPU-minutes."]}}